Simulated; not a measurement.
{"material": "amorphous Ti₆₀Si₄₀", "nominal_atomic_percent": {"Si": 40, "Ti": 60}, "how_its_cells_were_made": "The learned potential PET-MAD-S 1.6 cooled 6 melts of about 100 atoms (starting temperature 2100 to 2300 K) at 23 to 26 K/ps, with its pressure corrected to DFT's, to 45% of their starting temperature, and then to 300 K in a few ps. VASP, in r²SCAN at one k-point, without spin, then relaxed each glass's atoms and volume at 0 K. So fast a quench leaves more disorder than a real glass has, and the composition may really crystallise or unmix.", "cell": "Number 4 of 6. One cell's values scatter about the glass's.", "atoms_in_the_cell": {"Si": 40, "Ti": 60}, "structure": {"method": "A learned potential's quench, relaxed in r²SCAN by VASP.", "cubic_cell_side_angstrom": 11.583, "positions_angstrom": {"Si": [[8.32, 5.97, 5.46], [3.74, 4.4, 6.26], [3.06, 3.63, 3.87], [0.73, 7.37, 0.17], [2.27, 4.92, 1.66], [10.38, 4.54, 5.35], [11.21, 11.43, 5.21], [0.77, 5.33, 8.41], [3.37, 3.01, 10.57], [3.55, 7.97, 9.82], [8.72, 4.71, 8.67], [5.1, 6.45, 3.39], [5.84, 2.96, 10.75], [6.2, 11.0, 1.22], [1.42, 8.58, 4.62], [6.11, 8.83, 5.88], [10.42, 10.23, 1.72], [4.58, 11.4, 4.26], [5.71, 8.54, 2.2], [9.01, 10.99, 11.54], [8.89, 5.22, 0.62], [0.33, 10.39, 9.3], [2.7, 0.79, 7.32], [1.1, 7.01, 6.49], [5.5, 6.66, 8.89], [8.35, 7.45, 11.27], [7.73, 2.65, 3.72], [4.73, 5.96, 11.16], [9.35, 8.14, 6.0], [10.46, 2.57, 1.87], [11.52, 1.81, 9.71], [6.75, 11.5, 8.49], [9.91, 8.59, 8.53], [9.15, 1.26, 6.88], [2.9, 1.21, 3.03], [0.16, 4.02, 10.26], [0.98, 6.67, 2.59], [8.8, 0.03, 4.69], [5.77, 3.28, 6.82], [2.01, 0.11, 0.99]], "Ti": [[9.05, 4.76, 3.15], [8.19, 3.65, 6.24], [1.19, 4.47, 6.0], [11.37, 0.22, 0.02], [2.25, 5.5, 10.6], [10.15, 2.2, 4.61], [0.19, 0.67, 7.48], [6.7, 1.23, 5.67], [4.84, 10.96, 6.68], [7.83, 9.56, 9.8], [10.97, 6.85, 4.52], [7.26, 3.3, 1.28], [3.42, 7.39, 1.32], [4.74, 4.35, 8.9], [2.21, 10.93, 5.13], [7.73, 7.2, 7.84], [5.56, 9.04, 8.32], [2.27, 0.67, 10.0], [6.78, 10.37, 3.81], [5.47, 6.33, 6.17], [10.53, 9.05, 11.04], [2.68, 10.05, 8.41], [4.59, 4.12, 1.36], [4.34, 1.13, 0.45], [2.09, 3.12, 8.33], [8.58, 0.67, 2.21], [7.11, 0.83, 10.9], [10.36, 6.2, 10.13], [4.76, 10.64, 10.4], [8.18, 10.17, 6.81], [8.09, 9.16, 1.53], [5.71, 4.11, 4.28], [2.05, 9.61, 11.12], [5.57, 1.6, 2.77], [1.35, 2.62, 0.57], [3.23, 8.49, 6.53], [0.02, 9.37, 6.73], [1.18, 9.22, 2.13], [10.03, 9.51, 4.03], [11.35, 4.94, 0.97], [0.47, 4.04, 3.36], [0.92, 7.84, 9.02], [3.99, 1.92, 5.53], [9.57, 0.04, 9.14], [4.1, 8.8, 4.16], [3.11, 6.22, 7.9], [1.29, 1.92, 5.1], [7.5, 7.75, 3.99], [0.27, 0.6, 2.84], [7.06, 5.23, 10.47], [2.78, 6.25, 4.52], [5.87, 8.25, 11.14], [6.73, 6.3, 1.44], [10.66, 3.31, 7.74], [10.1, 7.33, 1.74], [3.85, 10.34, 2.01], [4.74, 1.5, 8.8], [10.33, 6.21, 7.28], [7.45, 2.53, 8.68], [9.47, 2.91, 10.97]]}}, "density": {"method": "The volume that VASP's r²SCAN gave after the learned potential's quench.", "known_error": "Against 31 measured amorphous metals it was 3% high on average, and its root-mean-square error in a change was 9%.", "g_per_cm3": 4.27}, "resistivity": {"method": "Calculated by the Kubo–Greenwood formula, in r²SCAN without spin, by our plane-wave PAW DFT code, at 500 eV on a shifted 3×3×3 mesh. The formula's delta function is broadened to a half-width of 0.1 eV at 1/e of its height. The conductivity is averaged over the axes. The structure is VASP's relaxed one, with no thermal motion, so the temperature enters only by the Fermi function. Spin–orbit coupling, localisation beyond the cell, and a real sample's impurities, voids and surfaces are left out.", "known_error": "It narrowly missed our bar on 93 measured amorphous metals with under 40% of Mn, Fe and Co. It was about 10% low on average, and the root-mean-square error of the logarithm was 26% (32% among films), against 53% for one constant. By a split made afterwards, the 71 that are based on transition metals give 21% against 28%, with 83% of clearly different pairs in the right order, where our bar is 85%. All ten that measure over 300 µΩ cm came out at 0.4 to 0.7 of that. Only one of the 93 held nitrogen, and none was a boride or phosphide of an early transition metal.", "at_300_k_microohm_cm": 198.0, "at_other_broadenings_microohm_cm": {"0.05 eV": 198.0, "0.2 eV": 203.0, "0.4 eV": 203.0}, "notes_on_the_results": {"cautions": ["Among the checked alloys that were calculated at 100 to 200 µΩ cm, one constant did as well as this method (22%), so a small difference from another such alloy may not be real."]}}, "density_of_states": {"method": "Our sums over the same levels, in r²SCAN without spin, by our plane-wave PAW DFT code, each broadened by exp(−x²/s²) with s = 0.15 eV, and counting both spins.", "known_error": "It wasn't checked against measurements. A measured Sommerfeld coefficient is larger than the bare one, by the electrons' coupling to vibrations and spins.", "at_the_fermi_level_per_ev_and_atom": 0.75}, "run_times": ["r²SCAN ground state and Kubo–Greenwood sums in our DFT code (100 atoms): 152 s on 16 vCPUs (AMD EPYC)."]}